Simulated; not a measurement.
{"formula": "RbCuThS3", "space_group": "Cmcm", "property": "refractive index and optical absorption", "method": {"name": "r²SCAN+rVV10 by independent particles, moved to HSE06's gap, without excitons, local fields, phonons or spin–orbit coupling", "program": "dft", "known_error": "In our tests on 54 crystals with direct gaps over 1.2 eV, it missed the refractive index measured below the gap by 3% on average, while Abbe numbers were about a quarter too high, and absorption near the edge was often only half the measured."}, "notes": ["The onsets share the error of HSE06's gap. In our tests on 80 compounds of Cu or Ag, HSE06 missed the measured gap by 0.35 eV on average, and was usually too narrow.", "Coordinates of k are in the reciprocal axes of the conventional cell.", "The remaining notes are on the crystal's structure and ground state.", "r²SCAN+rVV10 puts Cu's and Ag's filled d levels too high, so such a compound's gap is typically 0.6 to 1.1 eV too narrow, and can close."], "values": {"refractive_index_at_long_wavelengths": 2.29, "electronic_permittivity": 5.25, "refractive_index_at_589_nm": 2.41, "refractive_index_at_589_nm_by_polarisation": {"along a": 2.49, "along b": 2.24, "along c": 2.51}, "birefringence_at_long_wavelengths": 0.215, "birefringence_at_589_nm": 0.27, "abbe_number": 14, "onset_of_direct_absorption_at_1_per_μm_eV": 3.37, "onset_above_band_gap_eV": 0.38, "onset_of_direct_absorption_at_10_per_μm_eV": 3.86, "direct_absorption_at_589_nm_per_μm": 0, "efficiency_of_an_ideal_solar_cell_0.5_μm_thick_by_direct_absorption_percent": 2.0}, "structure": {"cell": {"a": 4.081, "b": 14.297, "c": 10.563}, "sites": [["Rb", "4c", 0, 0.2583, 0.25], ["Cu", "4c", 0, 0.5341, 0.25], ["Th", "4a", 0, 0, 0], ["S", "4c", 0, 0.9412, 0.25], ["S", "8f", 0, 0.3769, 0.5669]], "relaxed_in": "r²SCAN+rVV10", "starting_structure": "a calculated one from the Alexandria database"}, "ground_state": {"method": "r²SCAN+rVV10", "program": "dft", "energy_above_hull_meV_per_atom": 0, "magnetic_order": "none"}, "notes_on_the_results": {"notes": ["Every transition is moved up by 0.74 eV, which makes the least direct gap 2.99 eV, as in HSE06. That is also its band gap.", "The transition across r²SCAN+rVV10's least direct gap, at the zone-boundary point k = (0, 1, 0), is forbidden or nearly so: its Kane energy 2|p|²/m is under 0.01 eV. The first transition at that point whose mean Kane energy is 1 eV or more lies 0.62 eV higher.", "Direct absorption that is under 1 per μm, but can still matter in a thick piece, begins at the least direct gap of 2.99 eV.", "Some polarisation reaches 1 per μm at 3.25 eV, and at 3.54 eV all of them do, a spread of 0.29 eV. By axis, it is first reached at 3.54 eV along a, 3.25 eV along b and 3.49 eV along c. In between, the strongest absorption falls back to 1.4 per μm, at 3.33 eV.", "Up to 10 eV, the mean ε₂, smoothed by 0.1 eV, has peaks of 7.2 at 4.4 eV, 6.3 at 6.7 eV and 6.4 at 9.2 eV.", "Sunlight (AM1.5G) offers 1.9 mA/cm² above the band gap of 2.99 eV, of which a film 500 nm thick on a mirror, with no reflection at its front, absorbs 0.8. With only the radiative loss of a perfect absorber with that gap, a film's efficiency would be 2.0%."]}, "run_times": {"this_property": ["HSE06 single point with band energies (12 atoms, 48 k-points, bands at 1 k-point): 26 s on 16 vCPUs (AMD EPYC).", "r²SCAN+rVV10 single point with independent-particle optics (12 atoms, 81 k-points, 139 bands, k·p interpolation between the k-points): 1.8 min on 4 vCPUs (AMD EPYC).", "r²SCAN+rVV10 single point with independent-particle optics (12 atoms, 81 k-points, 1 k-point for the optics, 46 empty bands): 38 s on 4 vCPUs (AMD EPYC).", "Together these used 16 vCPU-minutes."]}}